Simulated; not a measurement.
{"formula": "Ag(C2H6N2S)(CN)", "space_group": "P-1", "property": "spin–orbit splittings at the band edges", "method": {"name": "r²SCAN with spin–orbit coupling", "program": "dft", "known_error": "In our tests on 11 semiconductors with no atom heavier than tellurium, r²SCAN's split-off energies were typically 5% under the measured ones (in Carrier and Wei, arXiv:cond-mat/0403409), while its gaps are usually too narrow, and its spin splittings have had only one test against measurement (Sakano et al., arXiv:1205.3005)."}, "notes": ["The bands, and so the gap, were made self-consistent with spin–orbit coupling, with no atom moved.", "The crystal has an inversion, which with time reversal keeps every level twofold, so no band's spins are split.", "Coordinates of k are in the reciprocal axes of the conventional cell.", "The remaining notes are on the crystal's structure and ground state.", "r²SCAN+rVV10 puts Cu's and Ag's filled d levels too high, so such a compound's gap is typically 0.6 to 1.1 eV too narrow, and can close."], "values": {"r²SCAN_gap_without_the_coupling_eV": 3.42, "r²SCAN_gap_with_the_coupling_eV": 3.41, "valence_top_at": "Γ", "conduction_bottom_at": "zone-boundary point k = (0, 0, 0.5)", "valence_spin_splitting_meV": 0, "valence_spin_splitting_coefficient_α_eV_Å": 0, "conduction_spin_splitting_meV": 0, "conduction_spin_splitting_coefficient_α_eV_Å": 0}, "structure": {"cell": {"a": 3.979, "b": 9.26, "c": 9.59, "alpha": 115.69, "beta": 98.68, "gamma": 94.2}, "sites": [["Ag", "2i", 0.2078, 0.1416, 0.0207], ["C", "2i", 0.1232, 0.1192, 0.2231], ["C", "2i", 0.3102, 0.5852, 0.3804], ["C", "2i", 0.4184, 0.7202, 0.217], ["N", "2i", 0.0903, 0.1186, 0.3416], ["N", "2i", 0.2546, 0.6018, 0.2357], ["N", "2i", 0.3623, 0.1614, 0.6632], ["H", "2i", 0.1526, 0.473, 0.3578], ["H", "2i", 0.0964, 0.5115, 0.1385], ["H", "2i", 0.2401, 0.6876, 0.4776], ["H", "2i", 0.2428, 0.0701, 0.6786], ["H", "2i", 0.2993, 0.1577, 0.5541], ["H", "2i", 0.5798, 0.577, 0.4156], ["S", "2i", 0.3329, 0.7119, 0.0309]], "relaxed_in": "r²SCAN+rVV10", "starting_structure": "a measured one from the Crystallography Open Database"}, "ground_state": {"method": "r²SCAN+rVV10", "program": "dft", "energy_above_hull_meV_per_atom": 170, "magnetic_order": "none"}, "notes_on_the_results": {"notes": ["Without the coupling, neither edge is a threefold level that lies clear of the other bands, so no split-off energy is given.", "The remaining notes are on the crystal's structure and ground state.", "Its volume ends 7% smaller than in the measured structure from which it began. The calculation leaves out thermal and zero-point expansion."]}, "run_times": {"this_property": ["r²SCAN single point, 2 runs (28 atoms): 7 s (40 k-points) and 16 s (160 k-points) on 16 vCPUs (AMD EPYC).", "r²SCAN single point with band energies, 2 runs (28 atoms, 40 k-points): 7 s (bands at 14 k-points) and 14 s (bands at 128 k-points) on 16 vCPUs (AMD EPYC).", "r²SCAN+SOC single point with band energies (28 atoms, 40 k-points, with a search for the band edges over many further k-points): 23 s on 16 vCPUs (AMD EPYC).", "Together these used 18 vCPU-minutes."]}}